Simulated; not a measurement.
{"formula": "K2BiInBr6", "space_group": "R3", "property": "relaxed structure and formation energy", "method": {"name": "r²SCAN+rVV10", "program": "dft"}, "notes": ["A learned potential took the relaxation's first steps, and DFT finished it. No distortion of lower symmetry was looked for, except any that an order of spins or orbitals brings, so the crystal may be unstable against one.", "The values with spin–orbit coupling rest on a further run, with no atom moved. All the others leave it out. In our tests on four compounds of Pb, formation energies lay 0.12 eV per atom below measured enthalpies on average without the coupling, and 0.03 below with it.", "The hull is built from a list of measured and predicted phases of these elements, in the same method. Most of those were relaxed by a learned potential and then loosely by DFT, which in a few left the potential's cell as it was.", "Without spin–orbit coupling, which lowers free atoms of Tl, Pb, Bi and Po, the cohesive energy is too high.", "A label such as K1 counts that element's sites, in the structure's order.", "The formation energy is relative to bcc K, rhombohedral Bi, fcc In and solid Br₂.", "Our list of phases has no other structure of this formula, so none was compared.", "Without spin–orbit coupling, the gap in r²SCAN+rVV10 of a compound of Pb, Bi or Po can be far wider than the real one, as it is in PbTe and Bi₂Te₃.", "With spin–orbit coupling a gap in r²SCAN+rVV10 is usually too narrow, so it needn't be nearer the real one than the gap without."], "values": {"formation_energy_eV_per_atom": -1.258, "energy_above_hull_meV_per_atom": 71, "cohesive_energy_eV_per_atom": 2.85, "band_gap_eV": 1.89, "gap_is_direct": true, "least_direct_gap_eV": 1.89, "density_g_per_cm3": 3.89, "volume_Å3_per_atom": 37.67, "magnetic_order": "none", "formation_energy_with_spin_orbit_eV_per_atom": -1.22, "band_gap_with_spin_orbit_eV": 0.87, "least_direct_gap_with_spin_orbit_eV": 0.87, "dimensions_of_bonding": 3, "is_polar": true, "nearest_neighbours_Å": {"Bi–Br": 2.87, "In–Br": 3.12, "K–Br": 3.25}, "neighbours": {"K1": "6 Br (3 at 3.25 and 3 at 3.36 Å) [KBr₆ octahedron, angles 74 to 109°]", "K2": "6 Br (3 at 3.27 and 3 at 3.38 Å) [KBr₆ octahedron, angles 71 to 112°]", "Bi": "6 Br at 2.87 Å [BiBr₆ octahedron, angles 86 to 94°]", "In": "6 Br (3 at 3.12 and 3 at 3.22 Å) [InBr₆ octahedron, angles 86 to 100°]", "Br1": "1 Bi at 2.87 Å, 1 In at 3.22 Å and 2 K at 3.27 and 3.36 Å", "Br2": "1 Bi at 2.87 Å, 1 In at 3.12 Å and 2 K at 3.25 and 3.38 Å"}, "lowest_mixture_of_other_formulas": [{"formula": "K2BiBr5", "space_group": "Pnma", "share_of_atoms": 0.48, "formation_energy_eV_per_atom": -1.449, "structure_is_by_analogy": true}, {"formula": "KInBr3", "space_group": "P-3", "share_of_atoms": 0.4, "formation_energy_eV_per_atom": -1.383, "structure_is_from": "the Materials Project"}, {"formula": "InBr3", "space_group": "C2/m", "share_of_atoms": 0.08, "formation_energy_eV_per_atom": -1.007, "structure_is_from": "the Materials Project"}, {"formula": "Bi", "share_of_atoms": 0.04}], "energy_above_that_mixture_meV_per_atom": 71}, "structure": {"cell": {"a": 8.025, "c": 20.259}, "sites": [["K", "3a", 0, 0, 0], ["K", "3a", 0, 0, 0.4886], ["Bi", "3a", 0, 0, 0.6995], ["In", "3a", 0, 0, 0.2068], ["Br", "9b", 0.0086, 0.3946, 0.4423], ["Br", "9b", 0.0653, 0.6941, 0.2791]], "relaxed_in": "r²SCAN+rVV10", "before_relaxation": {"source": "a calculated one from the Alexandria database", "space_group": "R3", "cell": {"a": 8.118, "c": 21.177}, "sites": [["K", "3a", 0, 0, 0], ["K", "3a", 0, 0, 0.4917], ["Bi", "3a", 0, 0, 0.6982], ["In", "3a", 0, 0, 0.2055], ["Br", "9b", 0.0111, 0.3961, 0.439], ["Br", "9b", 0.0686, 0.6988, 0.28]]}}, "notes_on_the_results": {"notes": ["Through its 6 Br, Bi shares corners with 6 In. Through its 6 Br, In shares corners with 6 Bi. That count leaves out K.", "No moments survive from a start with parallel spins.", "The band gap is direct, at Γ."], "on_the_method": {"known_error": "On compounds with a large volume per atom in our tests, it missed measured formation enthalpies by 0.06 eV per atom and volumes by 1.7% on average. Its competing phases and elements may have used any of our builds. Put on one zero, their energies agreed within 0.13 meV per atom in nine of ten, but about one magnetic run in fifty ended in another state."}}, "run_times": {"relaxation_and_ground_state": ["The learned potential PET-MAD, first guess at the structure, which DFT may not use (10 atoms): 25 s on 4 vCPUs (Intel Xeon).", "r²SCAN+rVV10 single point, 2 runs (10 atoms): 10 s (16 k-points) and 18 s (3×3×3 k-mesh, spin-polarised) on 4 vCPUs (Intel Xeon).", "r²SCAN+rVV10 relaxation (10 atoms, 3×3×3 k-mesh, 9 steps): 30 s on 4 vCPUs (Intel Xeon).", "r²SCAN+rVV10 relaxation (10 atoms, 5×5×5 k-mesh, 2 steps): 9 s on 16 vCPUs (Intel Xeon).", "r²SCAN+rVV10 single point with band energies (10 atoms, 3×3×3 k-mesh, bands at 43 k-points): 9 s on 16 vCPUs (Intel Xeon).", "r²SCAN+rVV10 single point with band energies (10 atoms, 3×3×3 k-mesh, bands at 3 k-points): 11 s on 4 vCPUs (Intel Xeon).", "r²SCAN+rVV10+SOC single point with band energies, 2 runs (10 atoms, 16 k-points): 12 s (bands at 7 k-points) and 12 s (with a search for the band edges over many further k-points) on 16 vCPUs (Intel Xeon).", "Together these used 17 vCPU-minutes."]}}